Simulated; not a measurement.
{"formula": "C14H15NO", "space_group": "P-1", "property": "spin–orbit splittings at the band edges", "method": {"name": "r²SCAN with spin–orbit coupling", "program": "dft", "known_error": "In our tests on 11 semiconductors with no atom heavier than tellurium, r²SCAN's split-off energies were typically 5% under the measured ones (in Carrier and Wei, arXiv:cond-mat/0403409), while its gaps are usually too narrow, and its spin splittings have had only one test against measurement (Sakano et al., arXiv:1205.3005)."}, "notes": ["The bands, and so the gap, were made self-consistent with spin–orbit coupling, with no atom moved.", "The crystal has an inversion, which with time reversal keeps every level twofold, so no band's spins are split.", "Coordinates of k are in the reciprocal axes of the conventional cell.", "The remaining notes are on the crystal's structure and ground state.", "In a crystal of molecules, the gap in r²SCAN+rVV10 was typically 35 to 45% narrower than by G₀W₀ in our tests."], "values": {"r²SCAN_gap_without_the_coupling_eV": 3.68, "r²SCAN_gap_with_the_coupling_eV": 3.69, "valence_top_at": "zone-boundary point k = (0, 0.5, 0)", "conduction_bottom_at": "Γ", "valence_spin_splitting_meV": 0, "valence_spin_splitting_coefficient_α_eV_Å": 0, "conduction_spin_splitting_meV": 0, "conduction_spin_splitting_coefficient_α_eV_Å": 0}, "structure": {"cell": {"a": 6.36, "b": 8.991, "c": 9.606, "alpha": 96.25, "beta": 92.09, "gamma": 102.97}, "sites": [["C", "2i", 0.0004, 0.2192, 0.2499], ["C", "2i", 0.0023, 0.6341, 0.6878], ["C", "2i", 0.1901, 0.474, 0.3512], ["C", "2i", 0.1966, 0.1793, 0.2242], ["C", "2i", 0.1989, 0.0216, 0.1535], ["C", "2i", 0.2207, 0.4193, 0.9412], ["C", "2i", 0.2399, 0.1892, 0.6123], ["C", "2i", 0.2745, 0.3088, 0.8311], ["C", "2i", 0.3859, 0.4343, 0.3277], ["C", "2i", 0.3885, 0.2885, 0.2636], ["C", "2i", 0.3968, 0.1419, 0.6822], ["C", "2i", 0.4176, 0.2175, 0.8219], ["C", "2i", 0.4104, 0.8308, 0.097], ["C", "2i", 0.4449, 0.9582, 0.3313], ["H", "2i", 0.0509, 0.3872, 0.9646], ["H", "2i", 0.0562, 0.938, 0.182], ["H", "2i", 0.1505, 0.8657, 0.7784], ["H", "2i", 0.1544, 0.6028, 0.668], ["H", "2i", 0.1813, 0.0216, 0.0393], ["H", "2i", 0.1865, 0.5879, 0.3999], ["H", "2i", 0.1659, 0.1672, 0.5071], ["H", "2i", 0.2498, 0.5347, 0.9084], ["H", "2i", 0.256, 0.744, 0.0941], ["H", "2i", 0.3184, 0.4239, 0.0377], ["H", "2i", 0.2975, 0.9007, 0.3796], ["H", "2i", 0.4439, 0.8528, -0.0106], ["H", "2i", 0.4596, 0.7431, 0.7562], ["H", "2i", 0.4935, 0.9294, 0.6081], ["H", "2i", 0.4638, 0.483, 0.6398], ["O", "2i", 0.1631, 0.2917, 0.7023], ["N", "2i", 0.3983, 0.9751, 0.1828]], "relaxed_in": "r²SCAN+rVV10", "starting_structure": "a measured one from the Crystallography Open Database"}, "ground_state": {"method": "r²SCAN+rVV10", "program": "dft", "energy_above_hull_meV_per_atom": 199, "magnetic_order": "none"}, "notes_on_the_results": {"notes": ["Without the coupling, neither edge is a threefold level that lies clear of the other bands, so no split-off energy is given."]}, "run_times": {"this_property": ["r²SCAN single point, 2 runs (62 atoms): 7 s (24 k-points) and 18 s (80 k-points) on 16 vCPUs (AMD EPYC).", "r²SCAN single point with band energies, 2 runs (62 atoms, 24 k-points): 21 s (bands at 84 k-points) and 21 s (bands at 67 k-points) on 16 vCPUs (AMD EPYC).", "r²SCAN+SOC single point with band energies (62 atoms, 24 k-points, with a search for the band edges over many further k-points): 25 s on 16 vCPUs (AMD EPYC).", "Together these used 25 vCPU-minutes."]}}